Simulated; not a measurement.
{"formula": "Eu2H3Cl", "space_group": "P-3m1", "property": "lattice thermal conductivity", "of": {"temperature_K": 600}, "method": {"name": "the phonons' Boltzmann equation with three-phonon, four-phonon and isotope scattering but none by spins, and wave-like tunnelling between branches, on forces from r²SCAN", "program": "The DFT code, phono3py 4.13 and FourPhonon 1.3, with our own scripts for the force constants", "known_error": "In our tests near 300 K, some in PBEsol, crystals that were too anharmonic for this method or had imaginary modes came out at 0.3 to 4 times the measured value."}, "notes": ["The crystal is taken as perfectly ordered, and any mixing of its elements on one kind of site, as in a solid solution, would usually lower the conductivity, and greatly if their masses differ widely.", "The forces are those of the ferromagnetic state that was calculated, at 0 K. Heat that the spins carry is left out, and so is their scattering of phonons. That scattering would lower the lattice's part, above all where the spins are disordered. In our test at 300 K, MnF₂, MnO and MnTe, and NiO and Fe₂O₃ with a U, came out at 0.7 to 1.4 times their measured conductivities, but Cr₂O₃ at 3.4 times.", "Wavevectors q are in the reciprocal axes of the conventional cell.", "The remaining notes are on the crystal's structure and ground state.", "r²SCAN can make the volume of a compound of divalent Eu 5% too small.", "r²SCAN puts europium's filled 4f states too high, so the real gap may be much wider than r²SCAN's.", "r²SCAN can choose the wrong magnetic order, or give one to a crystal that really has none."], "caution": "Some of these results are doubtful; see the notes after them.", "structure": {"cell": {"a": 4.021, "c": 6.755}, "sites": [["Eu", "2d", "1/3", "2/3", 0.2007], ["H", "1a", 0, 0, 0], ["H", "2d", "1/3", "2/3", 0.8457], ["Cl", "1b", 0, 0, 0.5]], "relaxed_in": "r²SCAN", "starting_structure": "a calculated one from the Materials Project"}, "values": {"conductivity_W_per_m_K": null}, "ground_state": {"method": "r²SCAN", "program": "dft", "energy_above_hull_meV_per_atom": 10, "magnetic_order": "ferromagnetic", "kind_of_order_is_decided_in_this_method": false}, "notes_on_the_results": {"notes": ["The conductivity isn't settled, since at 600 K the calculated widths of its phonons are on average 11.7% of their frequencies, and we trust this perturbation theory only up to 8%. Without four-phonon scattering, whose calculated rates are unsure once they are so high, the mean width would be 6.4%. The fitted force constants give no imaginary phonon.", "The solution itself came to 1.29 W/(m K), as a mean over directions. That and the figures below may be far off, and count as no values. In our tests, crystals that were too anharmonic mostly came out at 0.4 to 0.9 times their measured conductivities, but CuI at 4 times. The force constants were fitted to the forces in 124 randomly displaced supercells, without the long-range forces of Born charges, for which the crystal's gap in r²SCAN is too narrow.", "By direction, the solution came to 1.46 W/(m K) in the plane of a and b, and 0.95 along c.", "The heat capacity is 2.24 MJ/(m³ K). In displacements as large as classical thermal motion's, the cubic forces are 28% of the harmonic ones. The strongest bonds set that figure, which says little of a loosely held atom. Over all the modes, most of which carry little heat, the phonons' widths are on average 11.7% of their frequencies, and would be 6.4% without four-phonon scattering. Four-phonon collisions make 28% of the scattering of those that carry the heat.", "Half of the heat is carried by phonons below 56 cm⁻¹, and nine tenths below 117, in a spectrum that reaches 1095 and whose widest gap runs from 187 to 519. Half is carried by free paths of over 4.4 nm, in modes that hold 3.0% of the heat capacity. Half is carried by phonons that are faster than 1.8 km/s, and half by those that live longer than 2.7 ps. These medians follow whichever modes still carry the heat, so more scattering can raise them.", "By frequency, in steps of 20 cm⁻¹ from zero, the shares of the heat are 15, 15, 24, 16, 13, 8 and 4%, with 5% above 140. By branch, counted from the lowest at each wavevector, the first 6 carry 19, 23, 26, 9, 9 and 9%, and the other 12 together 5%.", "These are the 8 modes with the largest shares of the heat on this mesh of 2,025 wavevectors, each with its number of equivalent wavevectors, its frequency, speed and lifetime, and their joint share: branch 3 at q = (0, 0, 1/9), ×2, 19 cm⁻¹, 3.4 km/s, 66 ps, 5.3%; branch 3 at q = (1/15, 0, 0), ×6, 24 cm⁻¹, 3.8 km/s, 9.1 ps, 3.1%; branch 2 at q = (1/15, 0, 1/9), ×6, 18 cm⁻¹, 2.1 km/s, 34 ps, 3.0%; branch 1 at q = (1/15, 0, 0), ×6, 13 cm⁻¹, 2.2 km/s, 16 ps, 1.8%; branch 1 at q = (0, 1/15, 1/9), ×6, 18 cm⁻¹, 2.2 km/s, 15 ps, 1.4%; branch 3 at q = (0, 1/15, 1/9), ×6, 28 cm⁻¹, 3.2 km/s, 7.0 ps, 1.4%; branch 2 at q = (1/15, 0, 0), ×6, 14 cm⁻¹, 2.4 km/s, 10 ps, 1.3%; branch 3 at q = (1/15, 1/15, 1/9), ×12, 45 cm⁻¹, 3.4 km/s, 3.5 ps, 1.2%. The modes nearest Γ also stand for the longer waves that the mesh misses, so their shares, and those of the lowest frequencies, depend on the mesh. The four-phonon rates are sampled at random, so the lifetime and share of a mode that is scattered mostly that way can be far off.", "It would be 52% higher without four-phonon scattering, the same with one isotope of each element, and 1% lower by relaxation times, which treat every collision as resisting the flow. Tunnelling between modes gives 17% of it, or 0.21 W/(m K), which is left out of the shares of the heat above. Our own correction for the longest sound waves, which phono3py's mesh samples poorly, gives 7% of the conductivity. In grains of 100 nm, whose walls scatter every phonon, it is 1.15 W/(m K), or 89% as much. That includes 0.21 W/(m K) of tunnelling, which was calculated again with the walls' scattering added to the modes' widths. Of the heat in those grains, tunnelling aside, half is carried below 62 cm⁻¹ and nine tenths below 120, and the lowest three branches carry 64%. With tunnelling, the conductivity within such a grain is 1.37 W/(m K) along a, 1.37 along b and 0.71 along c. Tunnelling isn't calculated again for the mean values without four-phonon scattering and with one isotope of each element, but is held at 0.21 W/(m K).", "By the fitted force constants, the lowest optical mode at Γ is 76 cm⁻¹, moving the atoms mostly perpendicular to c, with 100% of its kinetic energy on Eu; and the lowest mode of the waves that double the cell, at A, is 42 cm⁻¹, moving the atoms mostly perpendicular to c, with 99% of its kinetic energy on Eu. A mode can be low because its atoms are heavy, so these shares needn't show which atom is held most loosely.", "At 600 K its phonons are strongly damped. Heat then also shifts their frequencies, which is left out, and can change the value by a third or more. Hydrogen's zero-point motion is large, and its effect on the force constants is left out. In our test, r²SCAN gave LiH 1.5 times its measured conductivity, and NaH 3 times a pressed pellet's.", "A separate calculation of its harmonic spectrum, by frozen waves, found no imaginary mode at its own wavevectors.", "The remaining notes are on the crystal's structure and ground state.", "The magnetic order is undecided, since the lowest states are too close to rank with confidence.", "The gap depends on the order: in r²SCAN and on the same k-points, another state, with opposed spins and no net moment, has a gap that is 0.19 eV wider."]}, "run_times": {"this_property": ["Drawing of randomly displaced supercells: 1 s on 4 vCPUs (AMD EPYC).", "r²SCAN single point, 128 runs (spin-polarised): from 11 s (18 atoms, 4×4×4 k-mesh) to 56 s (30 atoms, 90 k-points) on 16 vCPUs (AMD EPYC), summing to 56 min.", "phono3py and FourPhonon, phonon Boltzmann transport with three-phonon scattering and randomly sampled four-phonon processes, after a fit of force constants to given forces (6 atoms, 2,025 three-phonon q-points): 1.7 min on 16 vCPUs (AMD EPYC).", "Together these used 15 vCPU-hours."]}}